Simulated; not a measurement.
{"formula": "In2S3", "space_group": "R-3c", "property": "infrared spectrum", "method": {"name": "r²SCAN, from the harmonic vibrations at Γ and the Born charges", "program": "dft", "known_error": "In our tests of r²SCAN on 200 measured infrared and Raman lines of 41 crystals, half of the frequencies were within 1.6% and nine in ten within 7%, soft ones worst, but no intensity was compared with a measurement."}, "notes": ["By symmetry, the optical modes are 2A1g + 5Eg, seen in Raman spectra alone; 2A2u + 4Eu, seen in infrared spectra alone; and 2A1u + 3A2g, seen in neither.", "The lines are at their harmonic, transverse frequencies. Stability away from Γ wasn't calculated. Only some are described one by one, mostly the strongest. Intensities are areas, averaged over directions and for a mole of the formula as it's written. A relative one has the largest as 100, and is null where symmetry forbids the line. Brackets give the direction of the field that is absorbed. Only the main shares of the kinetic energy are given. A line with no motion named may still stretch bonds.", "The remaining notes are on the crystal's structure and ground state.", "The measured crystal that matches it was made under high pressure, and may be only metastable at normal pressure.", "A real form can lie above another if it is made at high pressure or temperature. DFT can also misrank two forms, as r²SCAN puts rutile above anatase, and hcp Co above bcc."], "values": {"infrared_active_lines": 6, "strongest_line_cm-1": 242, "its_intensity_km_per_mol": 1226, "total_intensity_km_per_mol": 2678, "highest_polar_longitudinal_frequency_cm-1": 321, "lines": [{"frequency_cm-1": 65, "symmetry": "A2g", "relative_intensity": null, "raman_active": false, "kinetic_energy": "In 92%"}, {"frequency_cm-1": 103, "symmetry": "Eu (⊥ c)", "relative_intensity": 3, "raman_active": false, "kinetic_energy": "In 93%"}, {"frequency_cm-1": 146, "symmetry": "A2u (∥ c)", "relative_intensity": 47, "raman_active": false, "kinetic_energy": "S 75%, In 25%"}, {"frequency_cm-1": 177, "symmetry": "Eu (⊥ c)", "relative_intensity": 41, "raman_active": false, "kinetic_energy": "S 85%"}, {"frequency_cm-1": 242, "symmetry": "Eu (⊥ c)", "relative_intensity": 100, "raman_active": false, "kinetic_energy": "S 84%, In 16%", "motion": "stretches In–S"}, {"frequency_cm-1": 259, "symmetry": "A2u (∥ c)", "relative_intensity": 27, "raman_active": false, "kinetic_energy": "S 96%", "motion": "stretches In–S"}, {"frequency_cm-1": 341, "symmetry": "Eg", "relative_intensity": null, "raman_active": true, "kinetic_energy": "S 95%", "motion": "stretches In–S"}], "all_absorbing_lines_cm-1": [103, 146, 177, 242, 259, 277], "their_relative_intensities": [3, 47, 41, 100, 27, 1]}, "structure": {"cell": {"a": 6.601, "c": 17.728}, "sites": [["In", "12c", 0, 0, 0.1455], ["S", "18e", 0.2995, 0, 0.25]], "relaxed_in": "r²SCAN", "starting_structure": "a measured one from the Crystallography Open Database"}, "ground_state": {"method": "r²SCAN", "program": "dft", "energy_above_hull_meV_per_atom": 21, "magnetic_order": "none"}, "notes_on_the_results": {"notes": ["The Born charges, as means over directions and each element's atoms, are 3.86 for In and −2.58 for S.", "The remaining notes are on the crystal's structure and ground state.", "The crystal lies 21 meV per atom above another structure of this formula, a measured one (COD 4000813) in space group I4_1/amd.", "At its size, the gap in r²SCAN is typically 20 to 40% too narrow, by our tests, and can be under half the real one."]}, "run_times": {"this_property": ["r²SCAN DFPT Γ-point phonons, permittivity and Born charges with their ground state (10 atoms, 100 k-points, 1,344-point k-mesh for the field's response in a reduced basis): 5.7 min on 16 vCPUs (AMD EPYC)."]}}